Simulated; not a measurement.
{"formula": "Mn3V3Se8", "space_group": "R-3m", "property": "magnetic ground state among collinear orders", "method": {"name": "r²SCAN", "program": "dft", "known_error": "On metals of V to Ni other than oxides and halides in our tests, it told rightly whether a magnet has a net moment or is an antiferromagnet in 82 of 96, made strong magnets' net moments 14% too large on average, and gave moments to 13 of 22 that have no magnetic order. Its competing phases and elements may have used any of our builds. Put on one zero, their energies agreed within 0.13 meV per atom in nine of ten, but about one magnetic run in fifty ended in another state."}, "notes": ["The moments are spins alone, and a site's is that within a sphere whose radius is about 0.4 of its atom's shortest bond.", "A label such as Mn1 counts that element's sites, in the structure's order.", "The polarisation is averaged over about 0.1 eV.", "Without a U, r²SCAN can turn an insulating sulfide or selenide with moments into a metal, as r²SCAN did GaV₄S₈ in our tests, though most such metals had no gap in HSE06 either.", "r²SCAN can give a metal moments that are too large, or that the real one lacks, and can choose the wrong order."], "caution": "Some of these results are doubtful; see the notes after them.", "values": {"magnetic_order": "ferromagnetic", "kind_of_order_is_decided_in_this_method": true, "net_moment_μB_per_formula_unit": 20.0, "magnetisation_T": 0.76, "site_moments_μB": {"Mn1": 4.05, "Mn2": 4.16, "V": 2.12, "Se1": -0.09, "Se2": -0.1}, "spin_polarisation_at_fermi_level_percent": 100, "whole_band_gap_of_the_insulating_spin_eV": 2.03, "list_of_orders": [{"order": "parallel spins", "energy_meV_per_magnetic_atom": 0}, {"order": "spins opposed in none of the V–V pairs at 3.78 Å, none of the Mn1–V pairs at 3.79 Å and half of the Mn1–Mn2 pairs at 4.42 Å", "energy_meV_per_magnetic_atom": 29}, {"order": "spins opposed in none of the V–V pairs at 3.78 Å, half of the Mn1–V pairs at 3.79 Å and half of the Mn1–Mn2 pairs at 4.42 Å", "energy_meV_per_magnetic_atom": 44}, {"order": "Mn opposed to V (spins opposed in none of the V–V pairs at 3.78 Å, all of the Mn1–V pairs at 3.79 Å and none of the Mn1–Mn2 pairs at 4.42 Å)", "energy_meV_per_magnetic_atom": 69}]}, "structure": {"cell": {"a": 7.551, "c": 18.639}, "sites": [["Mn", "3a", 0, 0, 0], ["Mn", "6c", 0, 0, 0.3733], ["V", "9d", 0.5, 0, 0.5], ["Se", "6c", 0, 0, 0.2408], ["Se", "18h", 0.1555, 0.8445, 0.0878]], "relaxed_in": "r²SCAN", "starting_structure": "a calculated one from the Alexandria database"}, "ground_state": {"method": "r²SCAN", "program": "dft", "energy_above_hull_meV_per_atom": 39}, "notes_on_the_results": {"notes": ["By their coarse meshes of k-points, the list's energies can be several meV off.", "The search of magnetic orders also led to another form, with space group R3m and 21.82 Å³ per atom, which is 5 meV per atom lower. That form is ferromagnetic, with moments of up to 4.20 μB within atomic spheres.", "This is the lowest state, but for one that is told of below, found from ten collinear starts. The list's distances and energies, per Mn or V atom, are from rougher runs with fewer k-points, on the structure relaxed from parallel spins. With the two compared states relaxed and with the full k-points, the best other state lies 12.1 meV per Mn or V atom higher. The list leaves out further states, from +47 up.", "The best other state, which lay at +29 meV per Mn or V atom in the rougher runs, has relaxed into a structure that differs from the ground state's by a strain of up to 0.7% and shifts of up to 0.14 Å. A start with parallel spins that is relaxed from there ends in another form, 5 meV per atom below the one whose results are given here. So the difference between the orders holds a change of structure, and isn't only a coupling of the spins.", "The Mn ions lie on a symmetry axis and, by a rough count from the net moment, may have their d level partly filled, and no run started from a Jahn–Teller distortion that alternates from ion to ion. So r²SCAN could have missed a gap that needs such a distortion, or an order of the orbitals or charges.", "It is a half-metal, with its gap in the minority spin."]}}